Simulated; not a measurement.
{"property": "adsorption energy", "adsorbate": "SiH2(NHtBu)2", "adsorbate_name": "bis(tert-butylamino)silane", "adsorbate_formula": "C8H22N2Si", "surface": "bare monoclinic HfO₂(-111)", "series": ["Adsorption of the disubstituted silanes, SiH2X2, on bare monoclinic HfO₂(-111), changing the group X", "Adsorption of SiH2(NHtBu)2 on bare oxides, changing the oxide", "Adsorption of SiH2(NHtBu)2 on monoclinic HfO₂(-111), changing how the surface is ended"], "definition": "The energy of the slab with one adsorbate, less those of the relaxed clean slab and the free adsorbate, so that a negative one means binding. It has no zero-point, thermal or spin–orbit term.", "method": "Plane-wave PAW DFT, with a dipole correction and Gaussian smearing of 0.01 eV, extrapolated to none. r²SCAN+rVV10 relaxed the slabs at a cutoff of 570 eV with the Γ point. rev-vdW-DF2, RPBE-D3, HSE06-D3 and ωB97M-V are self-consistent single points on those structures, at 510 eV (570 for ωB97M-V). D3 is the dftd3 library's, with zero damping for RPBE and Becke–Johnson damping for HSE06. The free adsorbate is in a box, at Γ, relaxed from a conformer that the learned potential OrbMol chose. The DFT code's cutoffs are the middle of a smooth edge, and its single points have its search for lower electronic states. The slab's runs have no spin, and that with the adsorbate was tested for a magnetic state.", "slab": "The slab was cut from the bulk crystal, with 3 trilayers, of which the lowest is held. Its back is bare and relaxed. Its cell has 72 O and 36 Hf, and one adsorbate on one side, which is 0.76 per nm².", "search": "The learned potential PET-MAD with D3 and another learned potential proposed poses from 240 starts and 48 further moves. DFT took a few steps in 10 trials, and went on to relax 3. The search was for the whole molecule, and didn't look for its reactions, whose products may lie much lower. Starts were put in contact, so a barrier may lie between the gas and a structure here.", "known_errors": "Against 25 measured energies of small molecules on bare MgO, TiO₂ and ZnO, r²SCAN+rVV10 passed our check. It missed them by 0.12 eV on average (20% of their mean), always binding too strongly, and changes between like cases by 0.08 eV (23%). The other methods' errors in the energies were 9% in rev-vdW-DF2, 17% in RPBE-D3, 24% in HSE06-D3 and 19% in ωB97M-V. None of those adsorbates had Si, so this case counts as unchecked. In 76 adsorptions of molecules on silicon and, less often, its oxide and nitride, mostly weak ones, the mean differences from our values corrected to CCSD(T) were 8% (0.05 eV) for r²SCAN+rVV10, 10% for rev-vdW-DF2, 12% for ωB97M-V, 15% for RPBE-D3 and 17% for HSE06-D3. In 70 random cases, two searches that were at least as thorough as this one differed by over 0.05 eV in five (by up to 1.2 eV, or about 50%), and in a sixth only one of them found a minimum with the molecule whole. So a lower structure is missed in a few per cent or more. In 25 cases, 1.3 to 2 times the area moved the energy by 0.02 eV on average (1%), and 0.19 at most. In 27 cases on nine crystalline faces, a slab half as thick again moved it by 0.01 eV on average (1%) and 0.08 at most, but on rutile TiO₂(110) the thickness moved it by up to 0.3 eV (12%).", "adsorption_energy_eV": {"r²SCAN+rVV10": -2.51, "rev-vdW-DF2": -2.01, "RPBE-D3": -1.98, "HSE06-D3": -2.8, "ωB97M-V": -2.6}, "agreement": "The 5 functionals agree on the sign. They span 0.82 eV, or 33% of r²SCAN+rVV10's value.", "lower_product_from_another_start": {"about": "So in r²SCAN+rVV10 the whole adsorbate is at best metastable. The barrier to this wasn't calculated and may be high, and other products may lie lower.", "binding": "It is split into C4H12NSi (bonded to the surface's Hf and O) and C4H10N (bonded to the surface's Hf). Within the adsorbate 1 Si–N bond opened.", "energy_from_the_same_zero_eV": {"r²SCAN+rVV10": -2.69, "rev-vdW-DF2": -2.21, "RPBE-D3": -2.18, "HSE06-D3": -2.88, "ωB97M-V": -2.85}}, "log10_of_the_desorption_rate_per_s": {"about": "Only an estimate, which takes the binding energy for the barrier. Its prefactor of 1e16 per second is assumed, and could be off by two or three powers of ten. Each 0.1 eV of error in the energy is about another, and r²SCAN+rVV10 mostly binds too strongly, so the true rate is probably higher, and may lie outside the range. A reaction may come first.", "150 °C": {"r²SCAN+rVV10": -14, "range_over_the_functionals": [-17, -8]}, "300 °C": {"r²SCAN+rVV10": -6, "range_over_the_functionals": [-9, -1]}}, "in_r²SCAN+rVV10": {"geometry": {"about": "A bond here is a distance within 0.4 Å of the sum of two covalent radii, or 0.3 Å with H.", "binding": "2 of its N are each bonded to 1 Hf of the surface; its Si is bonded to 1 O of the surface; 1 of its H is bonded to 1 Hf of the surface. It donates 1 hydrogen bond.", "bonds_to_the_surface": {"adsorbate N (which had bonds to 1 C, 1 H and 1 Si) to surface Hf (which had bonds to 6 O)": {"ang": [2.42, 2.5], "bond_index_ICOBI": [0.36, 0.34]}, "adsorbate Si (which had bonds to 2 H and 2 N) to surface O (which had bonds to 3 Hf)": {"ang": [1.74], "bond_index_ICOBI": [0.55]}, "adsorbate H (which had bonds to 1 Si) to surface Hf (which had bonds to 6 O)": {"ang": [2.06], "bond_index_ICOBI": [0.27]}}, "hydrogen_bonds_ang": [{"adsorbate N–H···O": 2.24}], "height_of_its_lowest_Si_over_the_outermost_O_ang": 1.17, "its_most_changed_bonds_free_and_adsorbed_ang": {"Si–H": [[1.484, 1.679], [1.489, 1.493]], "Si–N": [[1.712, 1.848], [1.72, 1.792]], "C–N": [[1.469, 1.509], [1.468, 1.497]]}, "largest_move_in_the_slab_but_for_H_ang": {"Hf": 0.15}, "shortest_distance_to_its_periodic_images_ang": 4.07}, "parts_of_the_energy_eV": {"straining_the_slab": 0.62, "straining_the_adsorbate": 2.23, "between_its_periodic_images_without_the_slab": -0.02, "joining_the_two_in_those_shapes": -5.34}, "rVV10's_term_within_the_whole_eV": -0.89, "bader_charges_e": {"net_on_the_adsorbate's_atoms": 0.22, "at_its_closest_bonds_before_and_after": {"adsorbate Si (which had bonds to 2 H and 2 N)": [3.03, 3.06], "surface O (which had bonds to 3 Hf)": [-1.39, -1.53], "adsorbate H (which had bonds to 1 Si)": [-0.72, -0.69], "adsorbate N (which had bonds to 1 C, 1 H and 1 Si)": [-1.55, -1.5]}}, "dipole_of_the_free_adsorbate_debye": 1.26, "shift_of_the_vacuum_level_on_adsorption_eV": -0.75, "other_relaxed_structures": [{"binding": "2 of its N are each bonded to 1 Hf of the surface; its Si is bonded to 1 O of the surface.", "closest_bonds": ["adsorbate N (which had bonds to 1 C, 1 H and 1 Si) to surface Hf (which had bonds to 6 O), 2.33 Å", "adsorbate N (which had bonds to 1 C, 1 H and 1 Si) to surface Hf (which had bonds to 6 O), 2.34 Å"], "energy_from_the_same_zero_eV": -2.1}], "structure": {"about": "In Å, from the slab's nearest atom, with z along the outward normal.", "cell_ang": [[11.87, 0.0, 0.0], [-4.945, 11.033, 0.0], [0.0, 0.0, 33.0]], "adsorbate": ["Si -0.30 -0.02 1.71", "H -1.79 0.57 1.21", "H -1.07 -0.54 2.88", "C 1.70 -1.27 4.09", "C 1.40 -2.18 2.90", "C 0.30 -3.17 3.26", "C 2.68 -2.93 2.54", "N 0.98 -1.36 1.72", "H 2.08 -1.86 4.93", "H 2.45 -0.52 3.83", "H 0.80 -0.76 4.42", "H 0.08 -3.83 2.42", "H 0.62 -3.78 4.11", "H -0.62 -2.66 3.54", "H 2.50 -3.69 1.77", "H 3.08 -3.44 3.41", "H 3.45 -2.23 2.19", "H 1.82 -0.87 1.38", "C -1.47 2.83 2.95", "C -0.01 2.49 3.16", "C 0.16 1.85 4.54", "C 0.86 3.75 3.11", "N 0.48 1.55 2.08", "H -1.65 3.32 1.99", "H -2.10 1.95 3.02", "H -1.79 3.53 3.73", "H -0.46 0.96 4.64", "H 1.21 1.58 4.73", "H -0.14 2.56 5.31", "H 0.68 4.29 2.18", "H 1.92 3.50 3.18", "H 0.61 4.41 3.95", "H 1.46 1.35 2.28"], "nearest_atoms_of_the_slab": ["O 0.00 0.00 0.00", "Hf -1.99 0.48 -0.83", "O 2.69 1.02 0.56", "O 2.56 -1.46 -0.68", "O -0.02 3.89 0.04", "O 1.76 -3.81 -0.47", "O -2.95 4.71 0.53", "Hf 0.55 -2.12 -0.54", "O -0.69 -3.64 0.10", "Hf 1.15 2.04 -0.27", "O -3.91 -0.08 -0.49", "O -3.12 2.26 -0.68", "Hf 3.67 -3.22 -0.94", "Hf -1.88 3.91 -0.93", "Hf 1.18 5.41 -0.65", "O 2.43 3.64 -0.32", "Hf 3.72 0.23 -0.93", "Hf 0.46 -5.49 -0.38", "O -0.72 2.00 -1.53", "O -1.49 -1.54 -1.33", "O 5.53 -3.63 -0.01", "O -3.62 -2.60 0.54", "O 5.56 0.13 0.09", "O 4.08 -5.21 -1.44", "O 2.04 1.19 -1.91"]}}, "orbital_levels_from_the_vacuum_eV": {"about": "A thin slab's edges differ from a thick crystal's, and may be those of either face. An empty level within 1.2 eV of the vacuum is left out.", "r²SCAN+rVV10": {"clean_slab_over_the_whole_zone": {"highest_filled": -6.84, "lowest_empty": -2.36}, "free_adsorbate": {"highest_filled": -5.37}, "clean_slab_on_the_mesh": {"highest_filled": -6.86, "lowest_empty": -2.3}, "with_the_adsorbate_on_the_mesh": {"highest_filled": -6.11, "lowest_empty": -1.63, "shares_of_those_on_the_adsorbate": [0.0, 0.1]}}, "HSE06": {"clean_slab_over_the_whole_zone": {"highest_filled": -7.52, "lowest_empty": -1.91}, "free_adsorbate": {"highest_filled": -6.06}, "with_the_adsorbate_on_the_mesh": {"highest_filled": -6.74, "shares_of_those_on_the_adsorbate": [0.71]}}}, "runs_below": "They are those on the slab with its adsorbate, and any that ran out of memory. The references' had like inputs, and are left out with their warnings. The first steps were stopped after six on purpose, which the DFT code can call a failure.", "run_times": ["relaxations with a learned potential, and not DFT (141 atoms): 48 s on one shared H100.", "search for poses with the learned potential PET-MAD-S 1.6.0 and D3 (141 atoms): 1,937 s on 16 vCPUs (AMD EPYC).", "r²SCAN+rVV10 first steps from several poses in the DFT code, 3 runs (141 atoms): 370 to 890 s each on 8 vCPUs (AMD EPYC).", "r²SCAN+rVV10 relaxation, 3 runs (141 atoms): 685 to 1,510 s each on 8 vCPUs (AMD EPYC).", "run in the DFT code that needed more memory, 3 runs: 314 to 360 s each on 8 vCPUs (AMD EPYC).", "r²SCAN+rVV10 single point, 3 runs (141 atoms): 227 to 339 s each on 16 vCPUs (AMD EPYC, Intel Xeon).", "rev-vdW-DF2 and RPBE single points, 2 runs (141 atoms): 95 to 137 s each on 8 vCPUs (AMD EPYC).", "HSE06 single point, 2 runs (141 atoms): 19 to 20 s each on one H200.", "ωB97M-V single point, 2 runs (141 atoms): 36 to 46 s each on one H200."]}